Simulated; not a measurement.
{"formula": "Hf4Zr3", "space_group": "P6_3/m", "property": "optical response and colour of a metal", "method": {"name": "r²SCAN", "program": "dft", "known_error": "In our tests on 21 metals, its reflectance near 633 nm missed the measured one by 4 percentage points in the median, but by 19 to 28 in copper, TiN and AuAl₂, and in an earlier test by 38 in VN."}, "notes": ["The spectrum is that of independent particles, without local fields or spin–orbit coupling. The free electrons' damping isn't calculated, but taken as 0.1 eV. The transitions between bands are smeared by 0.1 eV, and their lifetimes, which would smooth peaks and dips, are left out.", "A reflectance is a flat surface's at normal incidence, and the colour is that of its mirror reflection in daylight. They and ε are means over polarisations. The film is free-standing and has that mean ε, and the sunlight is AM1.5G. The sphere is far smaller than the wavelength, and a value for a range is a mean over photon energy. The dip is the lowest clear local minimum from 390 to 750 nm, and its place is only rough.", "The lowest plasmon is taken as the first energy at which ε₁ rises through zero with an ε₂ under 2, or under 5 if that zero is sharp. The strongest peak of energy loss can lie far higher. Over 8 eV ε₁ often grazes zero, so the plasmon can be many eV wide, and another zero could have counted. Its energy hasn't been tested against measurement."], "structure": {"cell": {"a": 8.521, "c": 5.089}, "sites": [["Hf", "2c", "1/3", "2/3", 0.25], ["Hf", "6h", 0.4808, 0.097, 0.25], ["Zr", "6h", 0.0496, 0.808, 0.25]], "relaxed_in": "r²SCAN", "starting_structure": "a calculated one from the Alexandria database"}, "values": {"unscreened_plasma_energy_of_free_electrons_eV": 3.63, "least_unscreened_plasma_energy_over_polarisations_eV": 3.37, "polarisation_of_plasmon_and_onset": "along c", "lowest_plasmon_eV": 16.63, "interband_onset_eV": null, "reflectance_percent": {"450 nm": 58, "550 nm": 61, "633 nm": 58, "650 nm": 58}, "permittivity_at_633_nm": {"ε1": -0.24, "ε2": 29}, "dip_in_reflectance": {"wavelength_nm": 690, "reflectance_percent": 57}, "interband_ε2": {"0.5 eV": 22, "0.75 eV": 45, "1 eV": 43, "1.25 eV": 32, "1.5 eV": 31, "2 eV": 28, "3 eV": 18, "5 eV": 7.1}, "plasmonic_quality_−ε1/ε2_at_633_nm": 0.01, "colour_CIELAB": {"L*": 82, "a*": -3, "b*": 1, "C*": 3}, "sunlight_absorbed_by_an_opaque_piece_percent": 40, "daylight_through_a_10_nm_film_percent": 16, "width_of_hyperbolic_range_eV": 0.0, "absorption_of_a_small_sphere_in_water_um2_per_um3": {"400 to 700 nm": 11, "700 to 1350 nm": 4.1}, "mean_interband_ε2_from_800_to_2500_nm": 36}, "ground_state": {"method": "r²SCAN", "program": "dft", "energy_above_hull_meV_per_atom": 27, "magnetic_order": "none"}, "notes_on_the_results": {"notes": ["The free electrons' plasma energy is 3.63 eV (3.4 across c and 4.1 along c). The plasmon is given for light polarised along c, where the crystal conducts best. That polarisation's ε₁ first rises through zero at 0.47 eV, but with an ε₂ of 40 that is too damped to count as a plasmon. The lowest zero that is sharp, or has little loss, is the plasmon at 16.63 eV. By axis, the lowest plasmons are: 7.88 eV (a zero at 0.64 eV is too damped) across c and none under 8 eV (a zero at 0.47 eV is too damped) along c.", "Up to 8 eV, the mean ε₂ of the transitions between bands has a local peak of 52 at 0.9 eV. For light polarised along c, the ε₂ of the transitions between bands is already over 1 at 0.3 eV, the lowest energy that is looked at, so no onset is given. A clear window, in which it stays under 1 just above the plasmon, is looked for only where the plasmon lies under 5 eV.", "At 633 nm, by axis, ε is 7.7 + 23i across c and −16 + 41i along c. Depending on the polarisation, it reflects 52% across c and 72% along c, a contrast of 20 points.", "The absorption of a small sphere of it in water has no strong, clear peak between 0.5 and 5 eV, but rises to 75 μm² per μm³ by 5 eV. The sphere's plasmon needs ε₁ near −3.5 and a small ε₂.", "From 1.78 eV to 2.42 eV, ε₁ is negative for one polarisation and positive for another, and that is the widest of several such stretches. But to count as hyperbolic it has to be larger in size than ε₂ in both, and no such range is 0.05 eV wide. Within that stretch it comes nearest at 2.04 eV, where ε is 8.2 + 23i across c and −19 + 34i along c."]}, "run_times": {"this_property": ["r²SCAN single point with independent-particle optics (14 atoms, 225 k-points, 303 bands, k·p interpolation between the k-points): 2.8 min on 4 vCPUs (AMD EPYC)."]}}